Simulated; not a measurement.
{"formula": "Rb2Zn2AsP", "space_group": "P-6m2", "property": "electric field gradients and quadrupole couplings", "method": {"name": "r²SCAN+rVV10", "program": "dft", "known_error": "In our tests on 74 crystals, 83 quadrupole couplings of various elements lay typically 10% from the measured ones, and within 25% four times in five, though small ones can be far off."}, "notes": ["The gradients are for atoms at rest. Vzz is the tensor's principal value of largest size. A coupling is the size of eQVzz/h, for the isotope's tabulated quadrupole moment Q (Stone, IAEA, INDC(NDS)-0833, 2021). A site's number counts its element's sites in the structure's order."], "caution": "The crystal's structure or ground state is in some doubt; see the notes after the results.", "structure": {"cell": {"a": 4.144, "c": 10.777}, "sites": [["Rb", "2g", 0, 0, 0.2472], ["Zn", "1c", "1/3", "2/3", 0], ["Zn", "1f", "2/3", "1/3", 0.5], ["As", "1d", "1/3", "2/3", 0.5], ["P", "1e", "2/3", "1/3", 0]], "relaxed_in": "r²SCAN+rVV10", "starting_structure": "a calculated one from the Open Quantum Materials Database"}, "values": {"sites": {"Rb": {"Vzz_1e21_V_per_m2": -6.08, "asymmetry": 0.0, "isotope": "87Rb", "quadrupole_coupling_size_MHz": 19.6, "highest_NQR_line_MHz": 9.81}, "Zn1": {"Vzz_1e21_V_per_m2": 13.5, "asymmetry": 0.0, "isotope": "67Zn", "quadrupole_coupling_size_MHz": 39.8, "highest_NQR_line_MHz": 11.9}, "Zn2": {"Vzz_1e21_V_per_m2": 13.6, "asymmetry": 0.0, "isotope": "67Zn", "quadrupole_coupling_size_MHz": 40.1, "highest_NQR_line_MHz": 12.0}, "As": {"Vzz_1e21_V_per_m2": -3.63, "asymmetry": 0.0, "Vzz_axis": "along c", "isotope": "75As", "quadrupole_coupling_size_MHz": 27.3, "highest_NQR_line_MHz": 13.7}, "P": {"Vzz_1e21_V_per_m2": -2.92, "asymmetry": 0.0}}}, "ground_state": {"method": "r²SCAN+rVV10", "program": "dft", "energy_above_hull_meV_per_atom": 7, "magnetic_order": "none"}, "notes_on_the_results": {"notes": ["By Löwdin's projections, As's p orbital along the axis of Vzz holds 1.69 electrons, and the two across it 1.53 each on average. These counts move charge from anions to cations, so they compare only between sites with like neighbours, and to about 0.03 electron. In our tests an imbalance of under 0.2 electron followed the gradient poorly.", "The remaining notes are on the crystal's structure and ground state.", "At its size, the gap in r²SCAN+rVV10 is typically 20 to 40% too narrow, by our tests, and can be under half the real one."]}, "run_times": {"this_property": ["r²SCAN+rVV10 single point with electric field gradients (6 atoms, 324 k-points): 24 s on 4 vCPUs (Intel Xeon).", "r²SCAN+rVV10 single point (6 atoms, 324 k-points): 21 s on 4 vCPUs (Intel Xeon).", "Together these used 3.0 vCPU-minutes."]}}